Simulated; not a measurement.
{"formula": "C8H16N2NiS2", "space_group": "C2/c", "property": "Bader charges", "method": {"name": "r²SCAN+rVV10, with Bader's analysis of the density", "program": "our DFT code", "known_error": "In our tests on over 100 crystals, our DFT code's and VASP's mean charges of an element differed by 0.01 e in the median, and by about 0.3 e at most, in perchlorates, where our DFT code's match a calculation with all the electrons."}, "notes": ["Sites are numbered by element in the order of the structure's list, and are given only where an element's atoms differ by 0.05 e or more.", "A Bader charge is not an oxidation state: in a salt it's usually smaller, and in an alloy it also counts how the atoms share the space.", "Our own script averages the atoms' charges, and gives any maximum of the density on a bond between two like atoms of a non-metal or metalloid to those atoms."], "caution": "The crystal's structure or ground state is in some doubt; see the notes after the results.", "structure": {"cell": {"a": 15.317, "b": 7.186, "c": 9.567, "beta": 111.12}, "sites": [["N", "8f", 0.0812, 0.2017, 0.2674], ["H", "8f", 0.046, 0.2462, 0.0356], ["H", "8f", 0.0602, 0.4535, 0.1445], ["H", "8f", 0.1023, 0.4447, 0.401], ["H", "8f", 0.1102, 0.2304, 0.4997], ["H", "8f", 0.1814, 0.1298, 0.1768], ["H", "8f", 0.2128, -0.0024, 0.9961], ["H", "8f", 0.2254, 0.271, 0.3391], ["H", "8f", 0.2264, 0.4263, 0.1174], ["Ni", "4e", 0, 0.992, 0.25], ["C", "8f", 0.0325, 0.3109, 0.1292], ["C", "8f", 0.0724, 0.305, 0.3962], ["C", "8f", 0.179, 0.1538, 0.288], ["C", "8f", 0.206, 0.0223, 0.8798], ["S", "8f", 0.1152, 0.1982, 0.7959]], "relaxed_in": "r²SCAN+rVV10", "starting_structure": "a measured one from the Crystallography Open Database"}, "values": {"mean_charges_e": {"N": -1.04, "H": 0.04, "Ni": 0.66, "C": 0.2, "S": -0.43}, "charges_of_unlike_sites_e": {"H1": 0.08, "H2": 0.04, "H3": 0.06, "H4": 0.07, "H5": 0.04, "H6": 0.01, "H7": 0.03, "H8": 0.04, "C1": 0.27, "C2": 0.26, "C3": 0.33, "C4": -0.07}, "mean_basin_volumes_Å3": {"N": 7.9, "H": 6.0, "Ni": 14.3, "C": 7.9, "S": 28.1}}, "ground_state": {"method": "r²SCAN+rVV10", "program": "our DFT code", "energy_above_hull_meV_per_atom": 149, "magnetic_order": "none"}, "notes_on_the_results": {"notes": ["The remaining notes are on the crystal's structure and ground state.", "In our tests on crystals of molecules, so narrow a gap in r²SCAN+rVV10 was typically 40 to 50% narrower than HSE06's."]}, "run_times": {"this_property": ["Our DFT code, r²SCAN+rVV10 single point with Bader charges (58 atoms, 100 k-points): 30 s on 16 vCPUs (AMD EPYC)."]}}